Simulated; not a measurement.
{"formula": "SrBe3O4", "space_group": "P-62c", "property": "point defect", "of": {"defect": "interstitial H"}, "method": {"name": "DD-RSH-CAM supercell at one k-point, with the atoms held where r²SCAN left them after a search in PBEsol, and corrected for its size", "program": "VASP 6.6.1, with our DFT code for the band gap and the permittivities, and pydefect 0.10.1 for the correction", "known_error": "Hydrogen's levels were 0.13 eV from measured ones on average in eight semiconductors, though in wide gaps it came out deep where a shallow state is also seen."}, "notes": ["Charges from +1 to −1 were calculated, in a supercell of 112 atoms whose images lie 10.0 Å apart. There, at one mean-value k-point, away from Γ, VASP relaxed eleven defect structures with PBEsol, and then, with r²SCAN, the best at each charge that the defect held. A relaxation stops, often at its first step in the second functional, once it is predicted to gain under 4 meV more in the first or 8 meV in the second, and that gain is counted. One that runs out of steps may have up to 50 meV left. The size correction (after Kumagai and Oba) uses a static permittivity of 8.0 to 8.8 by axis.", "Only its likeliest places were calculated, so a lower one may have been missed. Only the nearest neighbours are listed, so longer bonds may be left out.", "In our tests on nine oxides of Zn, Cd or main-group metals, DD-RSH-CAM's gap was always wider than the measured one, by 0.7 eV on average. So this gap may be too wide, and levels may lie nearer one edge or both than is given.", "The remaining notes are on the crystal's structure and ground state.", "The gap in r²SCAN is typically 20 to 30% too narrow, by our tests."], "structure": {"cell": {"a": 4.587, "c": 8.917}, "sites": [["Sr", "2c", "1/3", "2/3", 0.25], ["Be", "2a", 0, 0, 0], ["Be", "4f", "1/3", "2/3", 0.5711], ["O", "2d", "2/3", "1/3", 0.25], ["O", "6g", 0.3344, 0, 0]], "relaxed_in": "r²SCAN", "starting_structure": "a measured one from the Crystallography Open Database"}, "values": {"host_band_gap_eV": 7.71, "stable_charges": [1, -1], "transition_levels": [{"charges": "+1/-1", "above_valence_band_eV": 4.65, "below_conduction_band_eV": 3.06}]}, "ground_state": {"method": "r²SCAN", "program": "our DFT code", "energy_above_hull_meV_per_atom": 0, "magnetic_order": "none"}, "notes_on_the_results": {"notes": ["VASP then ran DD-RSH-CAM on three of the defect's structures and on the perfect cell, with the atoms held. Those are the states that were stable in r²SCAN or might become so, and the hybrid hasn't tested any other charge. The valence-band top is the perfect cell's highest level, moved by r²SCAN's step from its k-point to the true top, and the gap of 7.7 eV is DD-RSH-CAM's by our DFT code. DD-RSH-CAM's share of exact exchange falls from 100% at short range to 34% at long range, which is the inverse of the crystal's electronic permittivity, and is half way between at 0.3 Å.", "As the Fermi level rises through the gap, the defect's charge goes from +1 to −1. (+1/−1) lies 4.65 eV above the valence-band top and 3.06 eV below the conduction-band bottom. It takes more than one electron at once (negative U), and there the charge 0 lies 1.57 eV higher.", "Counting from the valence-band top, the study from r²SCAN's energies, in HSE06's gap of 5.7 eV, has (+1/−1) at 3.11 eV. That puts (+1/−1) 2.61 eV below HSE06's conduction-band bottom.", "At a charge of +1, it has 1 O at 0.97 Å. At a charge of −1, it has 2 Be at 1.71 to 2.23 Å and 3 Sr at 2.53 Å."]}, "run_times": {"this_property": ["Our DFT code, r²SCAN DFPT permittivity and Born charges with their ground state (16 atoms, 75 k-points, further k-points of its own for the field's response): 9 s on 4 vCPUs (AMD EPYC 9R45).", "Our DFT code, RPA@r²SCAN dielectric matrix at one q-point with its ground state (16 atoms, 4 k-points, 678 empty bands, 150 eV screening cutoff): 9 s on 16 vCPUs (Intel Xeon).", "Our DFT code, DD-RSH-CAM single point (16 atoms, 48 k-points): 16 s on 16 vCPUs (Intel Xeon).", "Our DFT code, DD-RSH-CAM's screened stand-in single point with band energies (16 atoms, 48 k-points, bands at 1 k-point): 26 s on 16 vCPUs (Intel Xeon).", "Our DFT code, r²SCAN single point (16 atoms, 75 k-points): 10 s on 4 vCPUs (AMD EPYC).", "Our DFT code, HSE06 single point with band energies (16 atoms, 48 k-points, bands at 1 k-point): 12 s on 16 vCPUs (AMD EPYC).", "Our DFT code, r²SCAN single point with band energies (16 atoms, 196 k-points, bands at 4 k-points): 14 s on 4 vCPUs (Intel Xeon).", "Our DFT code, r²SCAN DFPT Γ-point phonons, permittivity and Born charges with their ground state (16 atoms, 75 k-points, further k-points of its own for the field's response): 21 s on 16 vCPUs (AMD EPYC).", "pydefect, finite-size charge corrections, 13 runs: 2 to 4 s each on 4 vCPUs, summing to 31 s.", "Its runs, timed or not, include those on the perfect crystal, and the semilocal search for the defect's structures."]}}